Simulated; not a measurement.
{"series": "The resistance of grain boundaries in TiN (rock salt): symmetric tilt about [1-10]", "what_changes": "the tilt angle, which is 0° on (001). A member keeps its usual name, which may be another description of the same boundary.", "about": "These values are gathered from the members' own records, and the series may have further members that aren't given here. A pair of members is compared in the methods that have both. The methods disagree on it if two put it in opposite orders, each by more than any stated margin, and it's otherwise too close to tell if one is within that margin. Signs are counted likewise. A percentage is null where the mean size is within the margin. Agreement between methods doesn't show that they're right.", "quantities": [{"quantity": "the specific resistance at 300 K, in fΩ m²", "methods_and_checks": [{"for": ["Σ83 (119)[1-10] symmetric tilt boundary, at 17.9°", "Σ51 (117)[1-10] symmetric tilt boundary, at 22.8°", "Σ19 (116)[1-10] symmetric tilt boundary, at 26.5°", "Σ27 (115)[1-10] symmetric tilt boundary, at 31.6°", "Σ9 (114)[1-10] symmetric tilt boundary, at 38.9°", "Σ11 (113)[1-10] symmetric tilt boundary, at 50.5°", "Σ33 (225)[1-10] symmetric tilt boundary, at 59.0°", "Σ67 (337)[1-10] symmetric tilt boundary, at 62.4°", "Σ3 (112)[1-10] symmetric tilt boundary, at 70.5°", "Σ43 (335)[1-10] symmetric tilt boundary, at 80.6°", "Σ17 (223)[1-10] symmetric tilt boundary, at 86.6°", "Σ99 (557)[1-10] symmetric tilt boundary, at 90.6°", "Σ17 (334)[1-10] symmetric tilt boundary, at 93.4°", "Σ3 (111)[1-10] symmetric tilt boundary, at 109.5°", "Σ11 (332)[1-10] symmetric tilt boundary, at 129.5°", "Σ59 (553)[1-10] symmetric tilt boundary, at 134.0°", "Σ9 (221)[1-10] symmetric tilt boundary, at 141.1°", "Σ33 (441)[1-10] symmetric tilt boundary, at 159.9°", "Σ99 (771)[1-10] symmetric tilt boundary, at 168.5°"], "about": "Landauer transmission from plane-wave DFT, in r²SCAN, PBEsol and LAK (the meta-GGA of Lebeda, Aschebrock and Kümmel), across one flat, ordered boundary that r²SCAN relaxed from potentials' proposals. The resistance leaves out the perfect crystals' ballistic one. We found no usable measurement of the resistance of a boundary or fault in such a compound. On elemental metals' clean boundaries this method missed its lab check, as in earlier studies, since real polycrystals resisted up to several times as much."}, {"for": ["Σ19 (331)[1-10] symmetric tilt boundary, at 153.5°", "Σ51 (551)[1-10] symmetric tilt boundary, at 163.9°"], "about": "Landauer transmission from plane-wave DFT, in r²SCAN, PBEsol and LDA, across one flat, ordered boundary that r²SCAN relaxed from potentials' proposals. The resistance leaves out the perfect crystals' ballistic one. We found no usable measurement of the resistance of a boundary or fault in such a compound. On elemental metals' clean boundaries this method missed its lab check, as in earlier studies, since real polycrystals resisted up to several times as much."}], "members": [{"member": "Σ83 (119)[1-10] symmetric tilt boundary, at 17.9°", "note": "In the transmission's longer slab r²SCAN leaves a force of 0.23 eV/Å on a relaxed atom.", "r²SCAN": 1.71, "PBEsol": 1.71, "LAK": 1.7}, {"member": "Σ51 (117)[1-10] symmetric tilt boundary, at 22.8°", "note": "In the transmission's longer slab r²SCAN leaves a force of 0.15 eV/Å on a relaxed atom.", "r²SCAN": 1.82, "PBEsol": 1.83, "LAK": 1.82}, {"member": "Σ19 (116)[1-10] symmetric tilt boundary, at 26.5°", "note": "In the transmission's longer slab r²SCAN leaves a force of 0.23 eV/Å on a relaxed atom.", "r²SCAN": 2.13, "PBEsol": 2.08, "LAK": 2.15}, {"member": "Σ27 (115)[1-10] symmetric tilt boundary, at 31.6°", "note": "In the transmission's longer slab r²SCAN leaves a force of 0.17 eV/Å on a relaxed atom.", "r²SCAN": 2.22, "PBEsol": 2.16, "LAK": 2.25}, {"member": "Σ9 (114)[1-10] symmetric tilt boundary, at 38.9°", "note": "In the transmission's longer slab r²SCAN leaves a force of 0.19 eV/Å on a relaxed atom.", "r²SCAN": 2.1, "PBEsol": 1.98, "LAK": 2.19}, {"member": "Σ11 (113)[1-10] symmetric tilt boundary, at 50.5°", "note": "In the transmission's longer slab r²SCAN leaves a force of 0.10 eV/Å on a relaxed atom.", "r²SCAN": 2.25, "PBEsol": 2.16, "LAK": 2.3}, {"member": "Σ33 (225)[1-10] symmetric tilt boundary, at 59.0°", "r²SCAN": 1.87, "PBEsol": 1.82, "LAK": 1.88}, {"member": "Σ67 (337)[1-10] symmetric tilt boundary, at 62.4°", "r²SCAN": 1.68, "PBEsol": 1.63, "LAK": 1.7}, {"member": "Σ3 (112)[1-10] symmetric tilt boundary, at 70.5°", "r²SCAN": 1.27, "PBEsol": 1.27, "LAK": 1.28}, {"member": "Σ43 (335)[1-10] symmetric tilt boundary, at 80.6°", "note": "In the transmission's longer slab r²SCAN leaves a force of 0.11 eV/Å on a relaxed atom.", "r²SCAN": 1.22, "PBEsol": 1.18, "LAK": 1.23}, {"member": "Σ17 (223)[1-10] symmetric tilt boundary, at 86.6°", "note": "In the transmission's longer slab r²SCAN leaves a force of 0.18 eV/Å on a relaxed atom.", "r²SCAN": 1.13, "PBEsol": 1.08, "LAK": 1.16}, {"member": "Σ99 (557)[1-10] symmetric tilt boundary, at 90.6°", "note": "In the transmission's longer slab r²SCAN leaves a force of 0.17 eV/Å on a relaxed atom.", "r²SCAN": 0.98, "PBEsol": 0.933, "LAK": 1.01}, {"member": "Σ17 (334)[1-10] symmetric tilt boundary, at 93.4°", "note": "In the transmission's longer slab r²SCAN leaves a force of 0.16 eV/Å on a relaxed atom.", "r²SCAN": 0.922, "PBEsol": 0.887, "LAK": 0.946}, {"member": "Σ3 (111)[1-10] symmetric tilt boundary, at 109.5°", "r²SCAN": 0.534, "PBEsol": 0.498, "LAK": 0.552}, {"member": "Σ11 (332)[1-10] symmetric tilt boundary, at 129.5°", "note": "In the transmission's longer slab r²SCAN leaves a force of 0.18 eV/Å on a relaxed atom.", "r²SCAN": 1.12, "PBEsol": 1.11, "LAK": 1.11}, {"member": "Σ59 (553)[1-10] symmetric tilt boundary, at 134.0°", "note": "In the transmission's longer slab r²SCAN leaves a force of 0.23 eV/Å on a relaxed atom.", "r²SCAN": 1.15, "PBEsol": 1.14, "LAK": 1.14}, {"member": "Σ9 (221)[1-10] symmetric tilt boundary, at 141.1°", "note": "In the transmission's longer slab r²SCAN leaves a force of 0.11 eV/Å on a relaxed atom.", "r²SCAN": 1.31, "PBEsol": 1.31, "LAK": 1.3}, {"member": "Σ19 (331)[1-10] symmetric tilt boundary, at 153.5°", "note": "In PBEsol and LDA: the program warned of lost moment. In the transmission's longer slab r²SCAN leaves a force of 0.20 eV/Å on a relaxed atom.", "r²SCAN": 0.907, "PBEsol": 0.91, "LDA": 0.919}, {"member": "Σ33 (441)[1-10] symmetric tilt boundary, at 159.9°", "note": "In the transmission's longer slab r²SCAN leaves a force of 0.24 eV/Å on a relaxed atom.", "r²SCAN": 0.719, "PBEsol": 0.722, "LAK": 0.717}, {"member": "Σ51 (551)[1-10] symmetric tilt boundary, at 163.9°", "note": "In PBEsol and LDA: the program warned of lost moment. In the transmission's longer slab r²SCAN leaves a force of 0.22 eV/Å on a relaxed atom.", "r²SCAN": 0.507, "PBEsol": 0.529, "LDA": 0.534}, {"member": "Σ99 (771)[1-10] symmetric tilt boundary, at 168.5°", "note": "Few or none of the search's random starts led straight to this form, so a lower one may well exist. In the transmission's longer slab r²SCAN leaves a force of 0.22 eV/Å on a relaxed atom.", "r²SCAN": 0.496, "PBEsol": 0.491, "LAK": 0.492}], "agreement": {"margin": 0.02, "all methods": {"on_each_member's_sign": {"agree": 21, "disagree": 0}, "on_each_pair's_order": {"agree": 199, "disagree": 3, "too_close_to_tell": 8}}, "PBEsol against r²SCAN": {"on_each_member's_sign": {"agree": 21, "disagree": 0}, "on_each_pair's_order": {"agree": 202, "disagree": 1, "too_close_to_tell": 7}, "mean_difference": -0.0293, "mean_absolute_difference_as_percent_of_the_mean_size": 2.5, "mean_absolute_difference_in_changes_between_members_as_percent_of_their_mean_size": 5.9}, "LAK against r²SCAN": {"on_each_member's_sign": {"agree": 19, "disagree": 0}, "on_each_pair's_order": {"agree": 166, "disagree": 1, "too_close_to_tell": 4}, "mean_difference": 0.0156, "mean_absolute_difference_as_percent_of_the_mean_size": 1.5, "mean_absolute_difference_in_changes_between_members_as_percent_of_their_mean_size": 4.0}, "LDA against r²SCAN": {"on_each_member's_sign": {"agree": 2, "disagree": 0}, "on_each_pair's_order": {"agree": 1, "disagree": 0}, "mean_difference": 0.0195, "mean_absolute_difference_as_percent_of_the_mean_size": 2.8, "mean_absolute_difference_in_changes_between_members_as_percent_of_their_mean_size": 3.8}}}]}